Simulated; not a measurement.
{"formula": "Sr2AcNpN4", "space_group": "P2/m", "property": "electric field gradients and quadrupole couplings", "method": {"name": "r²SCAN", "program": "dft", "known_error": "In our tests on 74 crystals, none a known magnet or with a U, 83 quadrupole couplings lay typically 10% from the measured ones, but small ones can be far off, and in four salts with nearly degenerate d orbitals Fe's Mössbauer splittings were mostly 1.6 to 3 times too large."}, "notes": ["The gradients are for atoms at rest. Vzz is the tensor's principal value of largest size. A coupling is the size of eQVzz/h, for the isotope's tabulated quadrupole moment Q (Stone, IAEA, INDC(NDS)-0833, 2021). A site's number counts its element's sites in the structure's order.", "Spin–orbit coupling is left out, which can move the gradients at and beside Np. In our tests it moved some heavy elements' by next to nothing, and Bi's in Bi₂Se₃ by over half.", "We haven't compared a gradient at Ac with measurement, so the known error doesn't cover it.", "The gradients are those of the magnetic state, whose order, uneven filling of the orbitals or slight distortion can give a site a gradient or an asymmetry that the structure's symmetry forbids. Where it makes a site's atoms differ, the largest is given. An NQR line leaves out the hyperfine field of that order, which would split it.", "The remaining notes are on the crystal's structure and ground state.", "A partly filled 5f shell has several states in r²SCAN, and a calculation can end in one that is up to 0.1 eV per atom above the lowest, with another gap and another ranking of the magnetic orders.", "The ground state's moments on neptunium are the spins alone, without the orbital moments that spin–orbit coupling brings. The real moments on neptunium, and their order, may be quite different, or they may vanish.", "r²SCAN puts the filled 5f levels of neptunium too high and the empty ones too low, so the real gap may be much wider than r²SCAN's.", "The ground state's two gaps alone don't show whether spin–orbit coupling has inverted the bands.", "With spin–orbit coupling a gap in r²SCAN is usually too narrow, unless the bands are inverted, so it needn't be nearer the real one than the gap without.", "r²SCAN can choose the wrong magnetic order, or give one to a crystal that really has none."], "structure": {"cell": {"a": 6.384, "b": 3.733, "c": 6.463, "beta": 109.69}, "sites": [["Sr", "1a", 0, 0, 0], ["Sr", "1f", 0, 0.5, 0.5], ["Ac", "1e", 0.5, 0.5, 0], ["Np", "1g", 0.5, 0, 0.5], ["N", "2m", 0.3036, 0, 0.7059], ["N", "2n", 0.2761, 0.5, 0.2693]], "relaxed_in": "r²SCAN", "starting_structure": "a calculated one from the Alexandria database"}, "values": {"sites": {"Sr1": {"Vzz_1e21_V_per_m2": 13.7, "asymmetry": 0.28, "isotope": "87Sr", "quadrupole_coupling_size_MHz": 101, "highest_NQR_line_MHz": 16.8}, "Sr2": {"Vzz_1e21_V_per_m2": -10.2, "asymmetry": 0.42, "isotope": "87Sr", "quadrupole_coupling_size_MHz": 75.2, "highest_NQR_line_MHz": 12.4}, "Ac": {"Vzz_1e21_V_per_m2": -60.4, "asymmetry": 0.63}, "Np": {"Vzz_1e21_V_per_m2": null}, "N1": {"Vzz_1e21_V_per_m2": 1.47, "asymmetry": 0.52, "Vzz_axis": "at 22° to its shortest bond (to Np)", "isotope": "14N", "quadrupole_coupling_size_MHz": 0.725, "highest_NQR_line_MHz": 0.637}, "N2": {"Vzz_1e21_V_per_m2": -2.27, "asymmetry": 0.13, "Vzz_axis": "along its bonds to Ac and Sr", "isotope": "14N", "quadrupole_coupling_size_MHz": 1.12, "highest_NQR_line_MHz": 0.877}}}, "ground_state": {"method": "r²SCAN", "program": "dft", "energy_above_hull_meV_per_atom": 55, "magnetic_order": "antiferromagnetic"}, "notes_on_the_results": {"notes": ["In 10²¹ V/m², Vzz comes out as +17.8 (asymmetry 0.21) at Np. That isn't given as a value, since the f shell may be partly filled, and this calculation can't be relied on for which of its orbitals are filled.", "By Löwdin's projections, N1's p orbital along the axis of Vzz holds 1.28 electrons, and the two across it 1.36 each on average; N2's p orbital along the axis of Vzz holds 1.42 electrons, and the two across it 1.34 each on average. These counts move charge from anions to cations, so they compare only between sites with like neighbours, and to about 0.03 electron. In our tests an imbalance of under 0.2 electron followed the gradient poorly."]}, "run_times": {"this_property": ["r²SCAN single point with electric field gradients (16 atoms, 144 k-points, spin-polarised): 54 s on 16 vCPUs (Intel Xeon).", "r²SCAN single point (16 atoms, 144 k-points, spin-polarised): 35 s on 16 vCPUs (Intel Xeon).", "Together these used 24 vCPU-minutes."]}}